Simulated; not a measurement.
{"material": "amorphous SiO₂/largely crystalline HfO₂ with an oxide layer of Ge, at 10.9×10¹⁴ cations/cm²", "family": "thinner and thicker dipole layers between amorphous silica and largely crystalline hafnia", "design": {"dopant": "Ge", "codopant": null, "share": 50, "cations": 12}, "added_cations_1e14_per_cm2": {"Ge": 10.88}, "method": "Learned potentials made this structure. NEP89 quenched the two films, and PET-MAD relaxed them, and then, with every mass set to 25 u, melted the middle of the stack at 5000 K, held it at 3200 K for 4.5 ps, cooled it to 1400 K in 9 ps and then to 100 K, and relaxed it. r²SCAN at 500 eV (PAW, Γ point, dipole correction) then relaxed it for up to 12 steps, towards 0.12 eV/Å. Atoms tagged 0 stayed where the potentials put them, and those tagged 2 moved as one body. The undoped stacks' and crystalline oxides' values were calculated beforehand in the DFT code, with the same PAW files. A threshold shift is the vacuum step of a blank, which is the same stack with a layer of HfO₂, less this stack's. The blank's layer has as many cations as this one. What HSE06 adds to the blank is taken from a blank with eight. No cell was tested for whether bonds still join the silica to the hafnia.", "check_against_measurements": "At this dose the method failed its check. With La, Al and Y, mean shifts from the blank were 0.37 V off, where predicting no shift gives 0.29, though the three came out in the measured order. From the stack with no layer, which wasn't the check's zero, they were 0.20 V off. The measured values were interpolated or scaled from other doses, and the other elements and quantities are unchecked at this one. No measured shift was compared for Ge.", "limits": "There is no silicon channel, gate metal or fixed charge, and the layer was put at the interface by hand. The potentials have no explicit long-range electrostatics. PET-MAD's energies favour large dipoles more than r²SCAN's do, so it probably exaggerates differences between layers. The slab's free faces can set its gap. The melt's height is fixed by an assumed volume for each oxide, which the added thickness mostly repeats.", "note": "This is one small glass. Its step scatters from glass to glass by 0.6 to 1.2 V, depending on the layer, so only the mean of many is a prediction. A state's shares are as the DFT code divides it among the atoms, and another division would give other shares.", "zero_of_the_shifts": "The blank only adds HfO₂ to HfO₂, which should shift nothing, yet its vacuum step lies 0.41 ± 0.05 V from that of the stack with no layer, for an unknown cause. So the zero of these shifts is unsure by about that much, and those from the blank were mostly more negative than the measured ones. This layer's mean shift is negative from the blank and positive from the stack with no layer, so the calculation doesn't show which way it moves a threshold.", "threshold_shift_of_all_cells_V": {"mean": -0.323, "standard_error": 0.074, "cells": 127, "mean_from_the_stack_with_no_layer": 0.088}, "r2SCAN": {"vacuum_step_hafnia_less_silica_eV": -1.681, "slab_gap_eV": 3.341, "highest_filled_state_shares": {"O": 0.95, "Si": 0.0, "Hf": 0.04, "Ge": 0.01}, "lowest_empty_state_shares": {"O": 0.59, "Si": 0.02, "Hf": 0.03, "Ge": 0.37}, "threshold_shift_V": 0.008, "largest_force_left_eV_per_angstrom": 1.339, "dopants": {"Ge": {"effective_coordination_number": 4.18, "oxygen_bond_angstrom": 1.782, "share_of_its_oxygens_on_Si": 0.31, "share_of_its_oxygens_on_Hf": 0.19}}, "Si_O_Si_bridges": 43, "oxygens_on_one_Si": 10, "O_O_bonds": 0}, "structure_from_the_learned_potentials": {"cell_angstrom": [10.5, 10.5, 30.0], "elements": "O O O O O Si Si O Si Si Si Si O O O O O O Si O O O Si O Si Si O Si Si O O O O O O Si O O O O Si O O O O Si Si Si O O O Si Si Si O O O O O O O Si O O O Si O O Si Si O O Hf O O O Hf Hf O O O O Hf O O Hf O O Hf O Hf O O O Hf O O O O O Hf Hf O O O O O O O Hf O O O O O O O Hf Hf Hf Hf O O O O O Hf O O Hf Hf O O Hf Hf O O Hf Hf O Hf Hf O O O O O Ge Ge O O Ge O O O O Ge O Ge O O Ge Ge O Ge O O O Ge Ge O O O O O O Ge Ge O O", "tags": "000111011101001011000011101100111010001100010100101011000010011110001111122112112121112111222211122221122222211211121122211122222212112112111221111111111111111111111111111111111111", "positions_angstrom": [[0.65, 7.372, 8.491], [7.923, 1.244, 8.72], [8.606, 9.774, 5.707], [1.949, 9.026, 12.676], [3.026, 9.55, 10.333], [7.782, 6.813, 9.885], [7.054, 9.508, 6.149], [6.616, 7.489, 10.791], [8.04, 2.811, 9.083], [5.269, 6.827, 11.369], [3.577, 5.791, 7.082], [2.845, 8.4, 11.48], [9.646, 9.429, 8.014], [1.666, 3.479, 5.155], [9.05, 7.789, 10.013], [0.365, 2.667, 7.253], [10.463, 5.032, 11.403], [2.453, 4.78, 11.379], [6.63, 6.561, 6.885], [2.725, 1.775, 6.776], [2.504, 6.864, 6.482], [7.392, 6.573, 8.329], [3.397, 1.469, 12.266], [4.237, 0.172, 12.879], [5.671, 4.753, 13.676], [6.426, 0.661, 8.457], [5.613, 0.552, 9.821], [9.067, 4.29, 11.193], [10.016, 9.482, 6.446], [9.395, 3.806, 5.382], [9.279, 3.147, 10.047], [8.054, 5.373, 10.551], [2.187, 7.146, 10.674], [0.58, 0.2, 6.263], [6.755, 0.999, 12.076], [1.262, 1.297, 7.266], [8.175, 3.65, 7.695], [7.003, 2.709, 5.456], [6.699, 2.953, 10.087], [4.528, 6.101, 10.142], [0.353, 3.848, 6.106], [1.536, 0.612, 8.695], [5.041, 6.431, 7.173], [4.437, 2.283, 11.32], [3.737, 4.37, 6.336], [3.689, 3.027, 14.951], [5.783, 1.675, 5.765], [3.136, 2.977, 5.771], [8.593, 3.695, 12.588], [4.432, 2.27, 5.038], [9.073, 1.388, 13.817], [7.929, 3.869, 6.108], [2.942, 5.793, 10.133], [1.742, 0.028, 10.182], [6.676, 9.743, 7.722], [6.801, 7.912, 5.98], [5.627, 1.62, 7.399], [6.175, 0.134, 5.323], [4.583, 2.132, 15.922], [0.434, 5.36, 6.723], [0.163, 8.031, 6.03], [10.237, 8.526, 9.228], [0.446, 9.526, 10.31], [5.394, 5.618, 12.392], [1.145, 6.282, 13.398], [0.928, 6.899, 6.936], [2.892, 5.455, 8.513], [7.207, 5.324, 5.998], [5.892, 1.772, 10.867], [1.181, 4.982, 12.445], [2.05, 1.127, 11.386], [0.913, 3.81, 13.599], [10.4, 2.549, 19.678], [1.613, 0.191, 22.949], [10.357, 8.296, 24.96], [6.744, 6.605, 21.288], [6.92, 7.848, 19.711], [3.36, 1.608, 23.433], [7.557, 8.192, 16.589], [10.386, 1.323, 21.325], [6.862, 0.238, 24.904], [3.143, 2.344, 13.587], [10.358, 6.856, 23.436], [3.729, 5.049, 17.332], [6.756, 5.688, 14.438], [8.648, 5.123, 20.802], [5.109, 7.971, 23.146], [3.343, 1.369, 21.327], [1.6, 10.385, 20.842], [5.108, 3.705, 19.302], [5.11, 9.444, 24.534], [8.621, 5.442, 22.95], [3.36, 0.238, 24.906], [8.606, 7.968, 23.148], [3.373, 2.538, 19.69], [8.756, 1.302, 19.352], [3.131, 7.578, 17.653], [6.856, 8.297, 24.962], [5.109, 2.722, 23.142], [6.861, 5.487, 24.905], [5.11, 4.194, 24.533], [1.611, 5.112, 20.794], [5.21, 8.958, 19.335], [10.362, 5.487, 24.909], [3.36, 5.489, 24.907], [3.36, 8.298, 24.96], [8.621, 0.191, 22.95], [1.612, 5.441, 22.95], [10.362, 0.236, 24.907], [10.381, 7.787, 19.514], [10.399, 4.0, 21.122], [8.61, 2.719, 23.147], [3.374, 6.56, 21.076], [6.966, 9.302, 21.09], [1.36, 6.22, 18.992], [1.609, 7.969, 23.149], [1.645, 3.685, 19.268], [3.465, 7.972, 19.597], [3.358, 6.858, 23.435], [6.857, 6.858, 23.436], [1.61, 9.444, 24.535], [3.42, 9.393, 21.104], [6.899, 4.077, 21.016], [1.61, 1.219, 19.35], [5.114, 0.195, 22.949], [10.362, 3.047, 24.957], [8.61, 9.442, 24.535], [6.858, 3.048, 24.959], [1.612, 2.719, 23.146], [1.612, 4.193, 24.534], [8.626, 0.008, 20.829], [3.362, 3.047, 24.959], [6.869, 1.356, 21.206], [5.149, 5.098, 20.802], [6.859, 1.609, 23.434], [10.495, 6.544, 21.219], [10.243, 9.29, 20.934], [8.613, 4.193, 24.534], [5.155, 10.461, 20.827], [4.986, 1.236, 19.33], [6.912, 2.554, 19.441], [10.361, 1.606, 23.433], [5.111, 5.444, 22.948], [3.375, 4.036, 21.113], [4.337, 4.479, 14.578], [0.948, 0.261, 14.725], [6.668, 1.084, 14.656], [7.802, 2.64, 13.761], [5.233, 5.979, 17.309], [6.17, 3.251, 13.325], [5.358, 6.45, 19.067], [5.917, 0.087, 13.36], [10.388, 2.603, 16.092], [9.416, 5.696, 15.36], [5.454, 10.057, 16.567], [8.704, 3.758, 19.261], [8.934, 9.092, 17.208], [7.947, 3.367, 15.377], [1.04, 9.105, 14.16], [1.617, 7.932, 15.357], [1.649, 8.84, 19.476], [0.93, 3.806, 15.356], [0.253, 6.813, 14.879], [6.842, 5.241, 17.158], [7.807, 5.075, 15.669], [4.315, 7.969, 12.007], [1.172, 5.49, 16.13], [9.935, 8.295, 14.184], [9.985, 1.08, 15.263], [5.978, 1.218, 16.321], [8.48, 9.163, 18.985], [9.1, 0.15, 16.47], [10.251, 8.017, 17.452], [2.426, 3.199, 15.925], [5.129, 7.22, 16.059], [8.586, 6.623, 19.442], [2.282, 6.101, 17.414], [6.072, 8.64, 15.744], [6.216, 8.983, 14.011], [6.896, 1.963, 17.52]]}, "structure_after_r2SCAN": {"cell_angstrom": [10.5, 10.5, 30.0], "elements": "O O O O O Si Si O Si Si Si Si O O O O O O Si O O O Si O Si Si O Si Si O O O O O O Si O O O O Si O O O O Si Si Si O O O Si Si Si O O O O O O O Si O O O Si O O Si Si O O Hf O O O Hf Hf O O O O Hf O O Hf O O Hf O Hf O O O Hf O O O O O Hf Hf O O O O O O O Hf O O O O O O O Hf Hf Hf Hf O O O O O Hf O O Hf Hf O O Hf Hf O O Hf Hf O Hf Hf O O O O O Ge Ge O O Ge O O O O Ge O Ge O O Ge Ge O Ge O O O Ge Ge O O O O O O Ge Ge O O", "tags": "000111011101001011000011101100111010001100010100101011000010011110001111122112112121112111222211122221122222211211121122211122222212112112111221111111111111111111111111111111111111", "positions_angstrom": [[0.65, 7.372, 8.491], [7.923, 1.244, 8.72], [8.606, 9.774, 5.707], [1.971, 9.033, 12.42], [3.096, 9.573, 10.176], [7.861, 6.751, 9.876], [7.054, 9.508, 6.149], [6.739, 7.35, 10.884], [8.108, 2.801, 9.052], [5.345, 6.769, 11.407], [3.577, 5.791, 7.082], [2.97, 8.418, 11.312], [9.646, 9.429, 8.014], [1.666, 3.479, 5.155], [9.079, 7.786, 10.011], [0.365, 2.667, 7.253], [10.659, 5.085, 11.244], [2.623, 4.807, 11.333], [6.63, 6.561, 6.885], [2.725, 1.775, 6.776], [2.504, 6.864, 6.482], [7.392, 6.573, 8.329], [3.536, 1.409, 12.248], [4.393, 0.04, 12.653], [6.059, 4.624, 13.491], [6.426, 0.661, 8.457], [5.641, 0.624, 9.838], [9.32, 4.25, 11.04], [10.016, 9.482, 6.446], [9.395, 3.806, 5.382], [9.447, 3.119, 9.88], [8.218, 5.305, 10.495], [2.332, 7.145, 10.552], [0.58, 0.2, 6.263], [6.923, 0.97, 11.984], [1.262, 1.297, 7.266], [8.175, 3.65, 7.695], [7.003, 2.709, 5.456], [6.801, 3.004, 10.06], [4.676, 6.004, 10.158], [0.353, 3.848, 6.106], [1.536, 0.612, 8.695], [5.041, 6.431, 7.173], [4.507, 2.321, 11.322], [3.737, 4.37, 6.336], [4.009, 2.873, 15.043], [5.783, 1.675, 5.765], [3.136, 2.977, 5.771], [9.057, 3.48, 12.414], [4.432, 2.27, 5.038], [9.128, 1.04, 13.555], [7.929, 3.869, 6.108], [3.078, 5.775, 10.091], [1.786, 0.031, 10.168], [6.676, 9.743, 7.722], [6.801, 7.912, 5.98], [5.627, 1.62, 7.399], [6.175, 0.134, 5.323], [4.663, 2.013, 16.272], [0.434, 5.36, 6.723], [0.163, 8.031, 6.03], [10.255, 8.535, 9.223], [0.487, 9.528, 10.29], [5.297, 5.71, 12.606], [1.16, 6.367, 13.288], [0.928, 6.899, 6.936], [2.892, 5.455, 8.513], [7.207, 5.324, 5.998], [5.979, 1.862, 10.865], [1.34, 5.076, 12.334], [2.163, 1.106, 11.39], [1.301, 3.807, 13.377], [11.204, 2.548, 19.05], [2.4, 0.202, 22.307], [11.144, 8.307, 24.318], [7.534, 6.615, 20.65], [7.718, 7.83, 19.025], [4.147, 1.618, 22.791], [7.903, 8.157, 16.465], [11.186, 1.322, 20.694], [7.648, 0.248, 24.262], [3.504, 2.137, 13.694], [11.145, 6.867, 22.794], [4.366, 4.869, 17.118], [7.392, 5.435, 14.003], [9.446, 5.128, 20.206], [5.895, 7.981, 22.504], [4.138, 1.396, 20.651], [2.369, 10.406, 20.196], [5.972, 3.552, 18.758], [5.896, 9.454, 23.892], [9.407, 5.453, 22.308], [4.146, 0.249, 24.264], [9.393, 7.979, 22.506], [4.127, 2.519, 18.927], [9.579, 1.295, 18.735], [3.921, 7.498, 17.086], [7.642, 8.307, 24.32], [5.896, 2.732, 22.5], [7.648, 5.497, 24.263], [5.896, 4.204, 23.891], [2.407, 5.066, 20.226], [5.948, 8.858, 18.785], [11.149, 5.498, 24.268], [4.146, 5.499, 24.265], [4.147, 8.309, 24.318], [9.407, 0.201, 22.308], [2.398, 5.451, 22.308], [11.148, 0.247, 24.265], [11.14, 7.768, 18.972], [11.174, 3.987, 20.52], [9.396, 2.73, 22.505], [4.143, 6.554, 20.519], [7.768, 9.313, 20.376], [2.151, 6.258, 18.529], [2.396, 7.98, 22.507], [2.38, 3.706, 18.643], [4.181, 7.946, 19.036], [4.145, 6.869, 22.793], [7.644, 6.868, 22.794], [2.396, 9.454, 23.893], [4.153, 9.384, 20.501], [7.735, 4.07, 20.44], [2.345, 1.221, 18.694], [5.901, 0.205, 22.307], [11.148, 3.057, 24.315], [9.397, 9.453, 23.893], [7.644, 3.058, 24.317], [2.399, 2.73, 22.504], [2.399, 4.203, 23.892], [9.429, -0.022, 20.185], [4.148, 3.058, 24.317], [7.581, 1.351, 20.489], [5.96, 5.035, 20.217], [7.645, 1.62, 22.792], [11.241, 6.558, 20.633], [11.038, 9.279, 20.38], [9.4, 4.203, 23.892], [5.886, 10.452, 20.145], [5.449, 0.974, 18.499], [7.839, 2.594, 18.814], [11.148, 1.616, 22.791], [5.897, 5.454, 22.306], [4.162, 4.024, 20.419], [5.04, 4.097, 14.665], [1.235, 0.383, 14.368], [6.467, 1.16, 14.51], [8.0, 2.414, 13.333], [5.91, 5.718, 16.872], [6.529, 3.278, 12.721], [6.122, 6.366, 18.528], [6.036, 0.021, 13.243], [10.685, 2.58, 15.78], [10.064, 5.284, 15.206], [5.596, 9.782, 16.219], [9.516, 3.777, 18.608], [9.585, 8.838, 16.46], [8.228, 3.044, 14.977], [1.346, 9.19, 14.016], [2.191, 8.053, 15.004], [2.377, 8.876, 18.8], [1.174, 3.884, 15.108], [0.736, 6.905, 15.0], [7.486, 4.946, 16.76], [8.376, 4.733, 15.246], [4.415, 8.002, 11.887], [1.824, 5.552, 15.826], [10.196, 8.409, 14.532], [10.216, 1.105, 14.92], [6.085, 0.984, 16.33], [9.433, 9.06, 18.352], [9.602, 0.034, 16.155], [10.788, 7.572, 16.77], [2.672, 3.299, 15.793], [5.789, 6.853, 15.525], [9.368, 6.576, 18.839], [3.03, 6.038, 16.989], [6.444, 8.466, 15.453], [6.613, 8.938, 13.748], [7.484, 1.643, 17.087]]}, "run_times": ["melt and quench of 2 cells with the learned potential PET-MAD, 64 runs (180 atoms): 3,212 to 9,440 s each on 4 vCPUs (AMD EPYC, Intel Xeon).", "r²SCAN relaxation, 128 runs (180 atoms): 86 to 940 s each on 16 vCPUs (AMD EPYC, Intel Xeon).", "HSE06 single point, 4 runs (180 atoms): 495 to 1,134 s each on 16 vCPUs (AMD EPYC)."]}